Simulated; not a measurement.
{"reaction": "Cr(CO)6 → Cr(CO)5 + CO", "what": "Loss of CO from hexacarbonylchromium as a neutral molecule, in the gas", "ligands": {"CO": "carbonyl"}, "about": "Each species is calculated as one uncharged molecule in vacuum, in its lowest form found, whatever its form in a real solid, liquid or vapour. Molecules are chosen to fill series, and some have never been made.", "series": ["Loss of CO from M(CO)6 as a neutral molecule, in the gas", "Loss of L from Cr(CO)5L as a neutral molecule, in the gas", "Loss of CO from Cr(CO)5Z (Z neutral) as a neutral molecule, in the gas", "Loss of CO from Cr(CO)ₙ as a neutral molecule, in the gas"], "method": {"program": "The DFT code, in Gaussian basis sets, with all electrons and scalar relativity (X2C).", "structures": "Shapes, conformers and spins were searched with the learned potential OrbMol-v2. The lowest few of each spin were then relaxed in PBE0-D3(BJ), which also gave the harmonic vibrations. That used x2c-TZVPPall on C and H, and the energies' basis on other atoms.", "energies": "Single points on those structures, each with a search for lower electronic states, in x2c-TZVPPall (quadruple zeta from K on) with added diffuse functions, and with no counterpoise correction. Open shells are unrestricted, and so is a singlet where that lowers it. Each species has the spin that is lowest in ωB97M-V, which is the main method. ωB97M(2) is a double hybrid. Its second-order term can fail badly for a partly filled d shell, above all in the first row.", "CCSD(T)": "On restricted Hartree–Fock orbitals, in x2c-TZVPPall, plus MP2's change on going to x2c-QZVPPall with added diffuse functions. Hf to Hg instead have cc-pwCVTZ-PP and cc-pwCVQZ-PP, with core potentials. The valence is correlated, with any shells just under it, and the rest is frozen. It isn't extrapolated to a complete basis.", "thermal_terms": "An ideal gas at 1 bar, of rigid rotors with PBE0-D3(BJ)'s unscaled harmonic vibrations. The entropy of modes under about 100 cm⁻¹ is damped by Grimme's formula. Only one conformer counts, so entropies and free energies of floppy molecules are rough. All the methods share these terms, and the spin–orbit shift.", "charges_and_bond_orders": "Intrinsic charges and spin populations come from the DFT code's own form of intrinsic atomic orbitals, and bond orders are Wiberg–Mayer indices in similar orbitals.", "spin_orbit_coupling": "Only degenerate radicals' first-order lowering is counted, from their PBE0 orbitals, or for a free atom from the DFT code's built-in PBE atom."}, "check_against_measurements": "On 25 measured binding enthalpies of neutral ligands (mostly CO on transition metals, and amines and ethers on group 13), ωB97M-V is off by a mean of 13 kJ/mol (12%), and misses the marks that were set beforehand. Its changes between like molecules are 52% off, and 23 of the 27 clear ones have the right sign. The other methods' mean errors are PBE0-D3(BJ) 14% (a miss), r²SCAN-D4 17% (a miss), ωB97M(2) 27% (a miss), CCSD(T) 9.9% on 18. CCSD(T)'s leaves out 2 cases with a free Cu atom or opposed spins, withheld by a rule made after this check showed that such values can be far off.", "check_of_the_search": "Of 139 random reactions that were searched again, with 2.5 times the effort and other random starts, 0 of 263 species and 2 of 32 saddles came out over 4 kJ/mol lower. The largest fall in a barrier was 41 kJ/mol (13%). The reaction enthalpies moved by a mean of 0.1 kJ/mol (0.04%). That leaves out 1 whose repeat hadn't ended.", "products_less_reactants": {"enthalpy_at_298_K_kJ_per_mol": {"ωB97M-V": 162.0, "PBE0-D3(BJ)": 184.5, "r²SCAN-D4": 187.8, "ωB97M(2)": 188.8, "CCSD(T)": 177.6}, "agreement": "The 5 values agree on its sign. They span 27 kJ/mol, or 17% of ωB97M-V's.", "its_parts_kJ_per_mol": {"ωB97M-V electronic energy": 169.8, "spin–orbit shift": 0.0, "PBE0-D3(BJ) zero-point energy": -10.8, "heating to 298 K": 3.1}, "PBE0-D3(BJ)_entropy_at_298_K_J_per_mol_K": 173, "ωB97M-V_Gibbs_energy_at_1_bar_kJ_per_mol": {"298 K": 110, "500 K": 74, "700 K": 39}, "D3(BJ)_dispersion's_part_of_PBE0's_value_kJ_per_mol": 10.9}, "the_broken_bond_in_PBE0-D3(BJ)": {"ligand": "CO", "distances_Å": {"Cr–C": 1.891}, "bond_order": 0.76, "relaxed_force_constant_N_per_m": 241, "ligand's_intrinsic_charge_e": -0.05, "ligand's_Bader_charge_e": -0.19, "electronic_energy_to_part_the_unrelaxed_fragments_kJ_per_mol": 199, "their_relaxation_afterwards_kJ_per_mol": {"the rest": -5, "the ligand": -1}}, "ceilings_on_the_rate": {"method": "A rough ceiling, as no path was searched: the equilibrium constant, times the rate at which the two products would rejoin if every collision of hard spheres 5 Å across did so, and at most kT/h. A barrier to rejoining, a change of spin or the need to line up makes the real rate lower, perhaps by powers of ten. It's the forward rate alone, in the high-pressure limit, so a small molecule at a reactor's pressure can be far slower, and a surface far faster. The rates aren't checked against measurements, and an error of 10 kJ/mol changes one 8-fold at 300 °C. The methods share their entropies, whose error can be tenfold too, and isn't in the spread.", "200 °C": {"log10_of_the_rate_per_s": {"ωB97M-V": 1.1, "PBE0-D3(BJ)": -1.3, "r²SCAN-D4": -1.7, "ωB97M(2)": -1.8, "CCSD(T)": -0.6}, "spread_across_methods_in_powers_of_ten": 3.0, "in_ωB97M-V": {"set_by": "the products' parting", "ΔH_kJ_per_mol": 161, "log10_of_the_prefactor_of_exp(−ΔH/RT)_per_s": 18.9}}, "300 °C": {"log10_of_the_rate_per_s": {"ωB97M-V": 4.2, "PBE0-D3(BJ)": 2.2, "r²SCAN-D4": 1.9, "ωB97M(2)": 1.8, "CCSD(T)": 2.8}, "spread_across_methods_in_powers_of_ten": 2.4, "in_ωB97M-V": {"set_by": "the products' parting", "ΔH_kJ_per_mol": 160, "log10_of_the_prefactor_of_exp(−ΔH/RT)_per_s": 18.9}}, "400 °C": {"log10_of_the_rate_per_s": {"ωB97M-V": 6.4, "PBE0-D3(BJ)": 4.7, "r²SCAN-D4": 4.4, "ωB97M(2)": 4.3, "CCSD(T)": 5.2}, "spread_across_methods_in_powers_of_ten": 2.1, "in_ωB97M-V": {"set_by": "the products' parting", "ΔH_kJ_per_mol": 159, "log10_of_the_prefactor_of_exp(−ΔH/RT)_per_s": 18.8}}}, "species": [{"species": "Cr(CO)6", "name": "hexacarbonylchromium", "formula": "C6CrO6", "spin": "singlet", "spins_tried": ["singlet", "triplet", "quintet"], "starts_relaxed": {"by the learned potential": 26, "by DFT, until clearly higher": 3}, "in_PBE0-D3(BJ)": {"bonds_to_the_centre": [{"ligand": "CO", "count": 6, "distances_Å": {"Cr–C": 1.891}, "bond_order": 0.76, "relaxed_force_constant_N_per_m": 241, "ligand's_intrinsic_charge_e": -0.05}], "angles_degrees": {"C–Cr–C": [90, 180]}, "centre's_charge_e": {"intrinsic": 0.31, "Bader": 1.17}, "dipole_moment_D": 0.0, "highest_filled_level_eV": -7.42, "orbital_gap_eV": 6.05, "zero_point_energy_kJ_per_mol": 136.6, "entropy_at_298_K_J_per_mol_K": 455, "strongest_harmonic_infrared_bands_[cm⁻¹,km/mol]": [[478, 81], [722, 615], [2100, 5671]], "atoms_Å": "Cr 0.000 0.000 0.000; C 1.667 0.558 -0.696; O 2.669 0.893 -1.115; C -0.830 0.426 -1.645; O -1.329 0.683 -2.633; C -1.667 -0.558 0.696; O -2.669 -0.894 1.115; C -0.329 1.755 0.621; O -0.526 2.811 0.994; C 0.329 -1.755 -0.621; O 0.527 -2.811 -0.994; C 0.829 -0.426 1.645; O 1.327 -0.682 2.634"}}, {"species": "Cr(CO)5", "name": "pentacarbonylchromium", "formula": "C5CrO5", "spin": "singlet", "spins_tried": ["singlet", "triplet", "quintet"], "starts_relaxed": {"by the learned potential": 40, "by DFT, until clearly higher": 3}, "in_PBE0-D3(BJ)": {"bonds_to_the_centre": [{"ligand": "CO", "count": 4, "distances_Å": {"Cr–C": 1.893}, "bond_order": 0.79, "relaxed_force_constant_N_per_m": 225, "ligand's_intrinsic_charge_e": -0.07}, {"ligand": "CO", "count": 1, "distances_Å": {"Cr–C": 1.82}, "bond_order": 1.06, "relaxed_force_constant_N_per_m": 303, "ligand's_intrinsic_charge_e": -0.09}], "angles_degrees": {"C–Cr–C": [90, 179]}, "centre's_charge_e": {"intrinsic": 0.38, "Bader": 1.15}, "dipole_moment_D": 2.3, "highest_filled_level_eV": -7.08, "orbital_gap_eV": 3.7, "zero_point_energy_kJ_per_mol": 112.5, "entropy_at_298_K_J_per_mol_K": 430, "strongest_harmonic_infrared_bands_[cm⁻¹,km/mol]": [[463, 109], [682, 174], [701, 89], [2059, 860], [2081, 4323]], "atoms_Å": "Cr 0.000 0.000 0.000; C 1.654 0.601 -0.699; O 2.616 0.977 -1.177; C -0.803 0.420 -1.579; O -1.307 0.685 -2.572; C -1.668 -0.594 0.671; O -2.698 -0.934 1.015; C -0.367 1.746 0.633; O -0.617 2.809 0.955; C 0.353 -1.739 -0.661; O 0.535 -2.766 -1.116"}}, {"species": "CO", "name": "carbon monoxide", "formula": "CO", "smiles": "[C-]#[O+]", "spin": "singlet"}], "run_times": ["search over shapes, conformers and spins, with the learned potential OrbMol-v2, 3 runs (2 to 13 atoms): 11 to 100 s each on 4 vCPUs (AMD EPYC, Intel Xeon).", "PBE0-D3(BJ) relaxations and vibrations, in the DFT code, 2 runs (11 to 13 atoms): 739 to 1,530 s each on 8 vCPUs (AMD EPYC).", "single points in four functionals, with PBE0's charges and bond orders, in the DFT code, 2 runs (11 to 13 atoms): 158 to 358 s each on 8 vCPUs (AMD EPYC).", "PBE0-D3(BJ) relaxations and vibrations, in the DFT code (2 atoms): 6 s on 4 vCPUs (AMD EPYC).", "single points in four functionals, with PBE0's charges and bond orders, in the DFT code (2 atoms): 9 s on 4 vCPUs (AMD EPYC).", "CCSD(T) in a triple-zeta basis, and MP2 in a quadruple-zeta one, in the DFT code, 2 runs (11 to 13 atoms): 528 to 1,159 s each on 16 vCPUs (AMD EPYC).", "CCSD(T) in a triple-zeta basis, and MP2 in a quadruple-zeta one, in the DFT code (2 atoms): 3 s on 4 vCPUs (AMD EPYC).", "PBE0-D3(BJ) single points of the two unrelaxed fragments, in the DFT code (11 atoms): 47 s on 4 vCPUs (AMD EPYC)."]}